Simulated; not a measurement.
{"formula": "CaCuN", "space_group": "P4_2/mmc", "property": "point defect", "of": {"defect": "La on Ca's site"}, "method": {"name": "DD-RSH-CAM supercell at one k-point, with the atoms held where r²SCAN left them after a search in PBEsol, and corrected for its size", "program": "VASP 6.6.1, with our DFT code for the band gap and the permittivities, and pydefect 0.10.1 for the correction", "known_error": "Seventeen donors' levels were 0.19 eV from measured ones on average, but the six deeper than 0.1 eV were 0.4 off and the worst 1.7."}, "notes": ["Those differ slightly, which adds to the error of any difference between the runs, and can by itself fail a check.", "Charges from +1 to −1 were calculated, in a supercell of 48 atoms whose images lie 10.0 Å apart. There, at one mean-value k-point, away from Γ, VASP relaxed nine defect structures with PBEsol, and then, with r²SCAN, the best at each charge that the defect held. A relaxation stops, often at its first step in the second functional, once it is predicted to gain under 4 meV more in the first or 8 meV in the second, and that gain is counted. One that runs out of steps may have up to 50 meV left. The size correction (after Kumagai and Oba) uses a static permittivity of 12.2 to 17.6 by axis, from our DFT code's perturbation theory with r²SCAN. That functional gives this crystal a direct gap of only 0.51 eV, so the permittivity is a rough one, from a coarse k-mesh that avoids the points of high symmetry.", "VASP then ran DD-RSH-CAM on two of the defect's structures and on the perfect cell, with the atoms held. Those are the states that were stable in r²SCAN or might become so, with any other spin that lay lowest in PBEsol but that neither of the two could hold, and the hybrid hasn't tested any other charge. The valence-band top is the perfect cell's highest level, moved by r²SCAN's step from its k-point to the true top, and the gap of 1.9 eV is DD-RSH-CAM's by our DFT code. DD-RSH-CAM's share of exact exchange falls from 100% at short range to 10% at long range, which is the inverse of the crystal's electronic permittivity, and is half way between at 0.4 Å. In our tests DD-RSH-CAM gives Cu₂O its measured gap, but makes those of CuCl, CuBr and CuI 0.5 to 0.8 eV too wide.", "Only the nearest neighbours are listed, so longer bonds may be left out.", "A shallow level's depth isn't the hybrid's own, since the model takes its mass and permittivity from the study in r²SCAN."], "caution": "Some of these results are doubtful; see the notes after them.", "structure": {"cell": {"a": 3.667, "c": 6.755}, "sites": [["Ca", "2e", 0, 0, 0.25], ["Cu", "2b", 0.5, 0.5, 0], ["N", "2c", 0, 0.5, 0]], "relaxed_in": "r²SCAN", "starting_structure": "a calculated one from the Alexandria database"}, "values": {"host_band_gap_eV": 1.89, "stable_charges": [1, 0], "further_charges_may_be_stable": true, "transition_levels": [{"charges": "+1/0", "above_valence_band_eV": 1.88, "below_conduction_band_eV": 0.01, "kind": "shallow donor"}]}, "ground_state": {"method": "r²SCAN", "program": "our DFT code", "energy_above_hull_meV_per_atom": 0, "magnetic_order": "none"}, "notes_on_the_results": {"notes": ["As the Fermi level rises through the gap, the defect's charge goes from +1 to 0. (+1/0) is shallow: no deeper state of its electron was found, and a hydrogen-like model with a calculated band mass of 0.25 free-electron masses binds it by roughly 0.014 eV. No negative state was found to be stable in the gap.", "Counting from the valence-band top, the study from r²SCAN's energies, in HSE06's gap of 1.4 eV, has (+1/0) shallow, about 0.014 eV from the conduction-band bottom by a hydrogen-like model.", "At a charge of +1, it has 4 N at 2.48 Å, where Ca had 4 N at 2.49 Å.", "In DD-RSH-CAM some of the charge is in a band at a charge of 0, so that state is left out.", "Where La has a partly filled d or f shell, its levels are less sure, since its structures and spins come from semilocal functionals, and a hybrid too can misplace such a shell. At a charge of −1 the extra electrons spread widely from each of the search's usual starting structures that settled in PBEsol, whose conduction band lies too low. So three distorted starting structures were relaxed again at a k-point where that band lies 0.10 eV higher. None gave a settled structure with those electrons localised in the gap. A DX centre isn't ruled out.", "These further numbers aren't settled. A state at a charge of 0 isn't counted, since some of the charge is in a band. If it is counted, then by DD-RSH-CAM's own states, at +1 and 0, (+1/0) lies 0.15 eV inside the conduction band. The energy of so spread an electron depends on the cell. At its one k-point, the perfect crystal's lowest empty level lies 0.68 eV above the conduction-band bottom, and the electron gains up to 0.20 eV by exchange with itself.", "The remaining notes are on the crystal's structure and ground state.", "In r²SCAN, a gap as narrow as this crystal's is often half the real one, or less."]}, "run_times": {"this_property": ["Our DFT code, r²SCAN DFPT permittivity and Born charges with their ground state (6 atoms, 392 k-points, 1,280-point k-mesh for the density and further k-points of its own for the field's response): 42 s on 4 vCPUs (AMD EPYC 9R45).", "Our DFT code, RPA@r²SCAN dielectric matrix at one q-point with its ground state (6 atoms, 8 k-points, 815 empty bands, 150 eV screening cutoff): 17 s on 4 vCPUs (Intel Xeon).", "Our DFT code, DD-RSH-CAM single point (6 atoms, 216 k-points): 42 s on 16 vCPUs (Intel Xeon).", "Our DFT code, DD-RSH-CAM's screened stand-in single point with band energies (6 atoms, 216 k-points, bands at 2 k-points): 86 s on 16 vCPUs (Intel Xeon).", "Our DFT code, r²SCAN single point (6 atoms, 100 k-points): 5 s on 4 vCPUs (Intel Xeon).", "Our DFT code, HSE06 single point with band energies (6 atoms, 216 k-points, bands at 2 k-points): 54 s on 16 vCPUs (Intel Xeon).", "Our DFT code, r²SCAN single point with band energies (6 atoms, 216 k-points, bands at 4 k-points): 5 s on 4 vCPUs (Intel Xeon).", "Our DFT code, r²SCAN DFPT permittivity and Born charges with their ground state (6 atoms, 108 k-points): 2.1 min on 4 vCPUs (Intel Xeon).", "Our DFT code, r²SCAN DFPT Γ-point phonons with their ground state (6 atoms, 108 k-points): 4.4 min on 4 vCPUs (Intel Xeon).", "pydefect, finite-size charge corrections, 9 runs: 2 to 3 s each on 4 vCPUs (AMD EPYC), summing to 24 s.", "Its runs, timed or not, include those on the perfect crystal, and the semilocal search for the defect's structures."]}}